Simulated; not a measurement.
{"material": "Cmc2₁ Si₂N₂O(100) on P-6m2 WC(11-20)", "what": "A dielectric film's permittivity, and the inverse capacitance of its ideal interface, calculated in r²SCAN+rVV10", "check_against_measurements": "The interface capacitance from this method failed its check against measurements, so it is only an ideal, abrupt interface's and shouldn't be taken for a real device's. On six measured capacitors it did worse than guessing, being about 60 m²/F too low for two of amorphous Al₂O₃, for which sapphire stood in, and from 7 too low to 9 too high for the others. The permittivities were far better than guessing, but also missed the bars that were set beforehand: the static one through a few crystals with soft modes, and the electronic one narrowly.", "cell": {"method": "Both lattices are from r²SCAN+rVV10 in VASP, and the electrode is strained to fit the film. This is the pair's smallest fit, whose faces needn't be those that would grow. The learned potential PET-MAD, with D3's dispersion, relaxed 32 placings and chose the endings and how the two lie. r²SCAN+rVV10 in our DFT code then relaxed the stack to 0.01 eV/Å, within any symmetry that it nearly had, and with the electrode's last 3 Å held where that potential left it. The DFT runs have no spin. It wasn't searched for unstable modes, and nothing tests whether the two would react.", "film": {"bulk_lattice_lengths_A": [8.874, 5.489, 4.849], "atoms": 50, "thickness_between_outer_atoms_A": 22.1, "plane_at_the_interface_before_relaxing": "1 O"}, "electrode": {"bulk_lattice_lengths_A": [2.905, 2.905, 2.833], "atoms": 28, "thickness_between_outer_atoms_A": 8.9, "plane_at_the_interface_before_relaxing": "2 W and 2 C", "strain_in_the_plane": "−3.1% and −3.6%"}, "shortest_distance_across": "2.03 Å, from the electrode's W to the film's O"}, "with_frozen_ions": {"method": "r²SCAN+rVV10, with electrons and then holes drawn in by a charged sheet over the film. The ions are frozen.", "program": "our DFT code", "no_value": "The gate changed the filling of the film's own levels by more than our limit, which is 2% of the added carriers, with both electrons and holes. That says nothing of a real stack's leakage, since this functional's gaps are too narrow and the levels may belong to the film's cut faces."}, "bulk_crystal": {"method": "The dielectric response of the film's bulk crystal in r²SCAN+rVV10, along the film's normal, at 0 K and in a fixed cell", "program": "our DFT code", "known_error": "Against measurements, the electronic value was 5% too high on average (41 crystals). The static one was a median of 5% off (43), but up to 60% too high where a mode is soft, and over three times too high in rutile.", "pressure_at_this_lattice_GPa": -0.4, "static_permittivity": 5.38, "electronic_permittivity": 3.03}, "structure": {"about": "As relaxed above. The first 50 atoms are the film's.", "cell_in_the_plane_A": [[4.849, 0.0], [0.0, 5.489]], "symbols": "O Si Si N N N N Si Si O O Si Si N N N N Si Si O O Si Si N N N N Si Si O O Si Si N N N N Si Si O O Si Si N N N N Si Si O W C W C W C W C W C W C W C W C W C W C W C W C W C W C", "positions_A": "0.39 1.52 38.16; 0.12 1.85 36.71; 2.46 3.48 36.18; 3.28 2.06 36.13; 0.82 3.44 36.14; 0.81 0.72 35.50; 3.27 4.83 35.65; 2.48 0.83 35.23; 0.09 4.70 35.23; 0.28 4.26 33.67; 2.80 1.10 33.66; 4.91 4.61 32.10; 2.49 0.78 32.09; 3.23 4.75 31.73; 0.81 0.63 31.74; 0.81 3.38 31.16; 3.24 2.01 31.14; 2.48 3.52 30.79; 4.91 1.86 30.79; 0.34 1.52 29.23; 2.74 3.87 29.22; 4.91 1.86 27.66; 2.49 3.52 27.66; 3.24 2.00 27.31; 0.81 3.37 27.29; 0.81 0.63 26.71; 3.24 4.75 26.72; 2.49 0.77 26.36; 4.91 4.60 26.35; 0.29 4.27 24.78; 2.79 1.11 24.80; 4.92 4.67 23.22; 2.51 0.83 23.23; 3.26 4.83 22.78; 0.82 0.71 22.93; 0.84 3.46 22.27; 3.25 2.08 22.32; 2.50 3.57 21.87; 4.93 1.94 21.98; 0.37 1.57 20.44; 2.75 3.78 20.27; 0.16 1.67 18.84; 2.58 3.33 18.70; 3.35 1.80 18.43; 0.93 3.08 18.24; 0.93 0.29 18.21; 3.36 4.53 17.72; 2.51 0.55 17.62; 0.22 4.43 17.36; 2.21 0.93 16.05; 1.19 4.92 6.00; 4.57 0.80 6.08; 3.69 4.93 7.39; 2.05 0.81 7.40; 1.26 4.92 8.89; 4.47 0.81 8.90; 3.67 4.92 10.38; 2.04 0.81 10.37; 1.25 4.93 11.85; 4.48 0.80 11.86; 3.69 4.92 13.36; 2.06 0.81 13.35; 1.20 4.90 14.87; 4.60 0.79 14.69; 1.19 2.18 6.00; 4.57 3.55 6.08; 3.69 2.18 7.39; 2.05 3.55 7.40; 1.26 2.18 8.89; 4.47 3.55 8.90; 3.68 2.18 10.37; 2.04 3.55 10.38; 1.26 2.18 11.86; 4.47 3.56 11.85; 3.71 2.18 13.34; 2.03 3.55 13.35; 1.26 2.21 14.79; 4.52 3.53 14.69"}, "run_times": ["structure search with the learned potential PET-MAD and D3 (78 atoms): 217 s on 16 vCPUs (AMD EPYC).", "r²SCAN+rVV10 relaxation of the stack in our DFT code (78 atoms): 585 s on 16 vCPUs (Intel Xeon).", "r²SCAN+rVV10 gating of the stack with frozen ions in our DFT code, 2 runs (78 atoms): 256 to 272 s each on 16 vCPUs (AMD EPYC).", "r²SCAN+rVV10 dielectric response of the bulk crystal in our DFT code (10 atoms): 39 s on 16 vCPUs (AMD EPYC)."]}